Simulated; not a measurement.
{"formula": "MnPd3Pt4", "space_group": "I4/mmm", "property": "relaxed structure and formation energy", "method": {"name": "r²SCAN", "program": "dft", "known_error": "On magnetic metals in our tests, it missed measured formation enthalpies by 0.08 eV per atom and volumes by 2% on average. Its competing phases and elements may have used any of our builds. Put on one zero, their energies agreed within 0.13 meV per atom in nine of ten, but about one magnetic run in fifty ended in another state."}, "notes": ["A learned potential took the relaxation's first steps, and DFT finished it. No distortion of lower symmetry was looked for, except any that an order of spins or orbitals brings, so the crystal may be unstable against one.", "The values with spin–orbit coupling rest on a further run, with no atom moved and the spins started along c. All the others leave it out.", "The hull is built from a list of measured and predicted phases of these elements, in the same method. Most of those were relaxed by a learned potential and then loosely by DFT, which in a few left the potential's cell as it was.", "In our tests the cohesive energies of 22 transition metals missed by 0.4 eV per atom on average, and a compound carries its elements' errors in proportion.", "The states at the Fermi level are averaged over about 0.1 eV.", "A label such as Pd1 counts that element's sites, in the structure's order.", "The formation energy is relative to antiferromagnetic δ-Mn (lower in r²SCAN than its usual form), fcc Pd (ferromagnetic in r²SCAN, unlike the real metal; the moments lower that metal by about 10 meV per Pd atom) and fcc Pt.", "Our list of phases has no other structure of this formula, so none was compared.", "r²SCAN can give a metal moments that are too large, or that the real one lacks, and can choose the wrong order."], "structure": {"cell": {"a": 3.891, "c": 15.857}, "sites": [["Mn", "2a", 0, 0, 0], ["Pd", "2b", 0, 0, 0.5], ["Pd", "4e", 0, 0, 0.2526], ["Pt", "8g", 0, 0.5, 0.1227]], "relaxed_in": "r²SCAN", "before_relaxation": {"source": "a calculated one from the Alexandria database", "space_group": "I4/mmm", "cell": {"a": 3.917, "c": 15.951}, "sites": [["Mn", "2a", 0, 0, 0], ["Pd", "2b", 0, 0, 0.5], ["Pd", "4e", 0, 0, 0.2523], ["Pt", "8g", 0, 0.5, 0.122]]}}, "values": {"formation_energy_eV_per_atom": -0.266, "energy_above_hull_meV_per_atom": 7, "cohesive_energy_eV_per_atom": 5.05, "band_gap_eV": 0.0, "states_at_fermi_level_per_eV_per_atom": 0.97, "unenhanced_sommerfeld_coefficient_mJ_per_K2_per_mol_of_atoms": 2.28, "density_g_per_cm3": 15.97, "volume_Å3_per_atom": 15.01, "magnetic_order": "ferromagnetic", "kind_of_order_is_decided_in_this_method": true, "net_moment_μB_per_formula_unit": 5.93, "formation_energy_with_spin_orbit_eV_per_atom": -0.256, "band_gap_with_spin_orbit_eV": 0.0, "states_at_fermi_level_with_spin_orbit_per_eV_per_atom": 0.99, "dimensions_of_bonding": 3, "is_polar": false, "nearest_neighbours_Å": {"Mn–Pt": 2.75, "Pd–Pd": 2.75, "Pd–Pt": 2.75}, "neighbours": {"Mn": "8 Pt at 2.75 Å and 4 Pd at 2.75 Å [cuboctahedron]", "Pd1": "8 Pt at 2.75 Å and 4 Mn at 2.75 Å [cuboctahedron]", "Pd2": "4 Pd at 2.75 Å and 8 Pt (4 at 2.77 and 4 at 2.83 Å) [cuboctahedron]", "Pt": "2 Mn at 2.75 Å, 6 Pd (2 at 2.75, 2 at 2.77 and 2 at 2.83 Å) and 4 Pt at 2.75 Å [cuboctahedron]"}, "shortest_distances_of_other_pairs_Å": {"Mn–Mn": 3.89}, "lowest_mixture_of_other_formulas": [{"formula": "MnPd2Pt5", "space_group": "I4/mmm", "share_of_atoms": 0.5, "formation_energy_eV_per_atom": -0.289, "structure_is_by_analogy": true}, {"formula": "MnPt3", "space_group": "Pm-3m", "share_of_atoms": 0.25, "formation_energy_eV_per_atom": -0.515, "structure_is_from": "the Materials Project"}, {"formula": "Pd", "share_of_atoms": 0.25}], "energy_above_that_mixture_meV_per_atom": 7}, "notes_on_the_results": {"notes": ["The relaxed crystal is itself among the listed phases, one from Alexandria."]}, "run_times": {"relaxation_and_ground_state": ["The learned potential PET-OMat, first guess at the structure, which DFT may not use (8 atoms): 9 s on 4 vCPUs (AMD EPYC).", "r²SCAN single point, 9 runs (spin-polarised): from 8 s (8 atoms, 64 k-points) to 35 s (8 atoms, 800 k-points) on 4 vCPUs (AMD EPYC), summing to 2.9 min.", "r²SCAN single point, 5 runs (spin-polarised): from 15 s (16 atoms, 200 k-points, light settings) to 52 s (32 atoms, 196 k-points) on 16 vCPUs (AMD EPYC), summing to 2.2 min.", "r²SCAN relaxation, 5 runs (spin-polarised): from 13 s (8 atoms, 400 k-points, 5 steps) to 87 s (32 atoms, 196 k-points, 4 steps) on 16 vCPUs (AMD EPYC), summing to 2.7 min.", "r²SCAN single point with band energies (8 atoms, 784 k-points, bands at 172 k-points, spin-polarised): 21 s on 16 vCPUs (AMD EPYC).", "r²SCAN single point with density of states (8 atoms, 144 k-points, 1,152-point k-mesh for the density of states, spin-polarised): 31 s on 4 vCPUs (AMD EPYC).", "r²SCAN+SOC single point with density of states (8 atoms, 144 k-points, 1,152-point k-mesh for the density of states): 23 s on 16 vCPUs (AMD EPYC).", "Together these used 1.7 vCPU-hours."]}}